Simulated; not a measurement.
{"formula": "Sc2ZnN", "space_group": "Cmcm", "property": "optical response and colour of a metal", "method": {"name": "r²SCAN", "program": "dft", "known_error": "In our tests on 21 metals, its reflectance near 633 nm missed the measured one by 4 percentage points in the median, but by 19 to 28 in copper, TiN and AuAl₂, and in an earlier test by 38 in VN."}, "notes": ["The spectrum is that of independent particles, without local fields or spin–orbit coupling. The free electrons' damping isn't calculated, but taken as 0.1 eV. The transitions between bands are smeared by 0.1 eV, and their lifetimes, which would smooth peaks and dips, are left out.", "A reflectance is a flat surface's at normal incidence, and the colour is that of its mirror reflection in daylight. They and ε are means over polarisations. The film is free-standing and has that mean ε, and the sunlight is AM1.5G. The sphere is far smaller than the wavelength, and a value for a range is a mean over photon energy.", "The lowest plasmon is taken as the first energy at which ε₁ rises through zero with an ε₂ under 2, or under 5 if that zero is sharp. The strongest peak of energy loss can lie far higher. Over 8 eV ε₁ often grazes zero, so the plasmon can be many eV wide, and another zero could have counted. Its energy hasn't been tested against measurement."], "values": {"unscreened_plasma_energy_of_free_electrons_eV": 2.91, "least_unscreened_plasma_energy_over_polarisations_eV": 1.37, "polarisation_of_plasmon_and_onset": "along a", "lowest_plasmon_eV": 13.25, "interband_onset_eV": null, "reflectance_percent": {"450 nm": 43, "550 nm": 43, "633 nm": 50, "650 nm": 51}, "permittivity_at_633_nm": {"ε1": 1.4, "ε2": 12}, "interband_ε2": {"0.5 eV": 33, "0.75 eV": 33, "1 eV": 22, "1.25 eV": 21, "1.5 eV": 16, "2 eV": 11, "3 eV": 7.9, "5 eV": 7.7}, "colour_CIELAB": {"L*": 72, "a*": 4, "b*": 2, "C*": 4}, "sunlight_absorbed_by_an_opaque_piece_percent": 50, "daylight_through_a_10_nm_film_percent": 36, "width_of_hyperbolic_range_eV": 0.0, "absorption_of_a_small_sphere_in_water_um2_per_um3": {"400 to 700 nm": 21, "700 to 1350 nm": 6.5}, "mean_interband_ε2_from_800_to_2500_nm": 25}, "structure": {"cell": {"a": 3.181, "b": 17.016, "c": 4.449}, "sites": [["Sc", "4c", 0, 0.1076, 0.25], ["Sc", "4c", 0, 0.2903, 0.25], ["Zn", "4c", 0, 0.4604, 0.25], ["N", "4c", 0, 0.7007, 0.25]], "relaxed_in": "r²SCAN", "starting_structure": "a calculated one from the Alexandria database"}, "ground_state": {"method": "r²SCAN", "program": "dft", "energy_above_hull_meV_per_atom": 56, "magnetic_order": "none"}, "notes_on_the_results": {"notes": ["The free electrons' plasma energy is 2.91 eV (4.3 along a, 1.4 along b and 2.2 along c). The plasmon is given for light polarised along a, where the crystal conducts best. That polarisation's ε₁ first rises through zero at 2.40 eV, but with an ε₂ of 6.0 that is too damped to count as a plasmon. The lowest zero that is sharp, or has little loss, is the plasmon at 13.25 eV.", "Up to 8 eV, the mean ε₂ of the transitions between bands has a local peak of 9.1 at 5.3 eV. For light polarised along a, the ε₂ of the transitions between bands is already over 1 at 0.3 eV, the lowest energy that is looked at, so no onset is given. A clear window, in which it stays under 1 just above the plasmon, is looked for only where the plasmon lies under 5 eV.", "At 633 nm, by axis, ε is −5.3 + 7.5i along a, −2.1 + 15i along b and 12 + 13i along c. Depending on the polarisation, it reflects 57% along a, 52% along b and 42% along c, a contrast of 15 points.", "The absorption of a small sphere of it in water has no strong, clear peak between 0.5 and 5 eV. The sphere's plasmon needs ε₁ near −3.5 and a small ε₂.", "From 0.3 eV, the lowest energy that is looked at, to 2.39 eV, ε₁ is negative for one polarisation and positive for another, and that is the widest of several such stretches. But to count as hyperbolic it has to be larger in size than ε₂ in both, and no such range is 0.05 eV wide. Within that stretch it comes nearest at 1.76 eV, where ε is −8.3 + 10i along a, 0.22 + 20i along b and 11 + 11i along c."]}, "run_times": {"this_property": ["r²SCAN single point with independent-particle optics (8 atoms, 560 k-points, 58 empty bands): 26 min on 4 vCPUs (AMD EPYC)."]}}